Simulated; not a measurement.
{"formula": "Sc2Se2S", "space_group": "C2/m", "property": "pair of antisites", "of": {"defect": "S and Se on each other's sites", "charge": 0}, "method": {"name": "r²SCAN supercell, relaxed in a fixed cell", "program": "dft", "known_error": "It wasn't checked against measurement; in our tests larger cells changed it by up to 0.52 eV, and may change it by more where the two atoms aren't neighbours or leave their sites."}, "notes": ["Two nearby atoms of unlike elements, from among S and Se, were exchanged in a supercell of 60 atoms that repeats every 11.5 Å, and all atoms were relaxed in the fixed cell.", "Only the neutral defect was calculated, though in a crystal with a gap a charged one may cost less."], "structure": {"cell": {"a": 6.524, "b": 11.458, "c": 6.487, "beta": 107.19}, "sites": [["Sc", "2a", 0, 0, 0], ["Sc", "2d", 0, 0.5, 0.5], ["Sc", "4g", 0, 0.3376, 0], ["Se", "8j", 0.2422, 0.164, 0.252], ["S", "4i", 0.2746, 0, 0.7685]], "relaxed_in": "r²SCAN", "starting_structure": "a calculated one, made by putting other elements into a structure from the Materials Project or the Crystallography Open Database and relaxing it with the learned potential PET-OMat"}, "values": {"energy_to_exchange_two_nearby_atoms_eV": 0.03}, "ground_state": {"method": "r²SCAN", "program": "dft", "energy_above_hull_meV_per_atom": 8, "magnetic_order": "none"}, "notes_on_the_results": {"notes": ["The cheapest pair is S–Se (3.83 Å), whose exchange takes 0.03 eV.", "The mean distance to the atoms that were nearest to each site goes from 2.59 to 2.69 Å with Se on S's site (4 Sc) and from 2.70 to 2.61 Å with S on Se's site (4 Sc).", "The crystal's gap in r²SCAN is 1.01 eV, and the swap leaves no level deep in it, and no free electrons or holes.", "A learned potential (PET-OMat) gave DFT its first guesses, and found no other low minimum by pushing the atoms around this pair, leaving aside any in which it goes back. Also relaxed: S–Se (3.79 Å), at the same energy; S–Se (3.85 Å), at the same energy; S–Se (3.71 Å), 0.01 eV higher. The relaxation kept any symmetry that the pair has, which may be all that stops its atoms from going back.", "The remaining notes are on the crystal's structure and ground state.", "At its size, the gap in r²SCAN is typically 20 to 40% too narrow, by our tests, and can be under half the real one."]}, "run_times": {"this_property": ["The learned potential PET-OMat, relaxations of a supercell with an antisite pair (60 atoms, 4 defect positions): 21 s on 16 vCPUs (AMD EPYC).", "r²SCAN relaxation in a fixed cell, 5 runs (60 atoms, 6 k-points, 4 steps): 32 to 64 s each on 16 vCPUs (Intel Xeon), summing to 3.5 min.", "r²SCAN single point, 12 runs (60 atoms): from 25 s (15 k-points) to 91 s (6 k-points, spin-polarised) on 16 vCPUs, summing to 12 min.", "r²SCAN single point, 2 runs (10 atoms): 9 s (36 k-points) and 31 s (90 k-points) on 4 vCPUs (Intel Xeon).", "Together these used 4.4 vCPU-hours.", "Its runs, timed or not, include those on the perfect crystal."]}}